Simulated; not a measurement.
{"formula": "SnVF4", "space_group": "C2/c", "property": "orbital make-up of the electronic states", "method": {"name": "r²SCAN+U (U = 1 eV on V), with Löwdin's projections of the states", "program": "our DFT code", "known_error": "In our tests on eleven compounds of Cr to Ni, VASP's U, which acts on other orbitals than our DFT code's, gave the d states 1 to 9 points more of the valence edge, in one made the lowest empty state another band's, and moved the d states' centre up by up to 0.4 eV and the anion's p down by up to 0.6 in the five where those were compared, while another choice of orbitals often changes a share by 10 to 60% of itself."}, "notes": ["Our DFT code projects the states on free atoms' orbitals, made orthogonal by Löwdin's method, and our own script averages over energy, so counts and shares are approximate.", "A shell's centre is the mean energy of the middle 80% of its filled states, over all its element's atoms, and its marks are the means around their 10% and 90% points. Its count includes its share of the bonds, so a formally empty shell has one too.", "What a shell has below the lowest energy that is counted, as in the 2s bands of N, O and F, is left out, so its count can be short.", "Energies are from the valence-band top, and states are counted down to −12 eV, or −17 for Sn 5s. A shell may have gaps between its marks, so its centre is a mean and needn't be a level. Weight in a distant band can pull a mark far out, and the centre too.", "The U lowers the filled states of the shell that it acts on and raises the empty ones, so these figures depend on its size.", "The shares of the highest filled and the lowest empty state are means over any states that are degenerate with them. Those within 0.3 eV can differ, since a flatter band nearby can outweigh that state.", "The rest of the states lies in shells that aren't named, such as most elements' outer s, or in no orbital, as between the atoms. Most metals' empty p shells aren't projected on, so their neighbours' counts and shares take in part of that weight.", "These states are calculated without spin–orbit coupling, which would split Sn 5p.", "The remaining notes are on the crystal's structure and ground state.", "In our tests on five chlorides and bromides, the gap in r²SCAN with a U was up to 1.5 eV too narrow. We have tested no fluoride, whose gap may be several eV too narrow.", "r²SCAN+U can choose the wrong magnetic order, or give one to a crystal that really has none."], "values": {"filled_shells": {"Sn 5s": {"electrons_per_atom": 1.8, "centre_eV": -5.64, "lower_mark_eV": -9.4, "upper_mark_eV": -2.7}, "Sn 5p": {"electrons_per_atom": 0.7, "centre_eV": -6.77, "lower_mark_eV": -7.8, "upper_mark_eV": -3.0}, "V 3d": {"electrons_per_atom": 3.4, "centre_eV": -0.78, "lower_mark_eV": -6.5, "upper_mark_eV": 0.0}, "F 2p": {"electrons_per_atom": 5.6, "centre_eV": -6.37, "lower_mark_eV": -7.9, "upper_mark_eV": -5.1}}, "shares_within_0.3_eV_of_the_valence_band_top_percent": {"V 3d": 91, "F 2p": 7, "Sn 5p": 1, "the rest": 1}, "shares_within_0.3_eV_of_the_conduction_band_bottom_percent": {"Sn 5p": 78, "F 2p": 6, "V 3d": 3, "Sn 5s": 1, "the rest": 11}, "shares_of_the_highest_filled_state_percent": {"V 3d": 89, "F 2p": 9, "Sn 5s": 1, "the rest": 1}, "shares_of_the_lowest_empty_state_percent": {"Sn 5p": 78, "F 2p": 5, "V 3d": 4, "Sn 5s": 1, "the rest": 13}}, "structure": {"cell": {"a": 7.306, "b": 11.229, "c": 5.229, "beta": 125.08}, "sites": [["Sn", "4e", 0, 0.1496, 0.25], ["V", "4e", 0, 0.5784, 0.25], ["F", "8f", 0.1511, 0.2871, 0.6437], ["F", "8f", 0.1977, 0.451, 0.2267]], "relaxed_in": "r²SCAN+U (U = 1 eV on V)", "starting_structure": "a calculated one from the Alexandria database"}, "ground_state": {"method": "r²SCAN+U", "program": "our DFT code", "energy_above_hull_meV_per_atom": 106, "magnetic_order": "antiferromagnetic"}, "run_times": {"this_property": ["Our DFT code, r²SCAN+U single point with density of states (12 atoms, 6×6×6 k-mesh, 12×12×12 k-mesh for the density of states, spin-polarised): 1.8 min on 16 vCPUs (AMD EPYC)."]}}